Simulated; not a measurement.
{"formula": "CsMgAsO4·6H2O", "space_group": "F-43m", "property": "lattice thermal conductivity", "of": {"temperature_K": 300}, "method": {"name": "harmonic phonons by finite displacements in r²SCAN", "program": "Our DFT code for the forces and phonopy 4.13 for the interpolation, with our own scripts for the force constants and sums", "known_error": "In our tests of r²SCAN, 11 of 136 crystals with a measured structure had an imaginary mode, and in 7 crystals whose lowest mode was at 20i to 73i cm⁻¹, VASP's lay within 9 cm⁻¹ of it."}, "notes": ["The remaining notes are on the crystal's structure and ground state.", "The gap in r²SCAN is typically 20 to 30% too narrow, by our tests."], "values": {"conductivity_W_per_m_K": null}, "structure": {"cell": {"a": 10.169}, "sites": [["Cs", "4a", 0, 0, 0], ["Mg", "4c", 0.25, 0.25, 0.25], ["H", "48h", 0.1938, 0.1938, 0.5102], ["As", "4b", 0.5, 0.5, 0.5], ["O", "16e", 0.5961, 0.5961, 0.5961], ["O", "24g", 0.0462, 0.25, 0.25]], "relaxed_in": "r²SCAN", "starting_structure": "a measured one from the Crystallography Open Database"}, "ground_state": {"method": "r²SCAN", "program": "our DFT code", "energy_above_hull_meV_per_atom": 0, "magnetic_order": "none"}, "notes_on_the_results": {"notes": ["No conductivity was calculated, since the Boltzmann equation needs every phonon to be real.", "There are imaginary modes at 3 of the 3 wavevectors that were calculated. The lowest calculated mode is 62i cm⁻¹ at L. It has 98% of its kinetic energy on O, and moves the atoms mostly across the wavevector. O moves furthest. So the crystal would distort at 0 K, unless zero-point motion prevents it. Heat can make such a structure stable, which harmonic phonons can't show."]}, "run_times": {"this_property": ["Our DFT code, r²SCAN single point (25 atoms, 4×4×4 k-mesh): 18 s on 4 vCPUs (AMD EPYC).", "Our DFT code, r²SCAN single point, 38 runs: from 8 s (25 atoms, 4×4×4 k-mesh) to 21 s (50 atoms, 32 k-points) on 16 vCPUs (AMD EPYC), summing to 8.5 min.", "Our DFT code, r²SCAN DFPT permittivity and Born charges with their ground state (25 atoms, 4×4×4 k-mesh, further k-points of its own for the field's response): 10 s on 16 vCPUs (AMD EPYC).", "phonopy, phonon spectrum and thermal properties from given force constants (25 atoms): 6 s on 4 vCPUs (AMD EPYC).", "phonopy, phonon density of states from given force constants (25 atoms): 4 s on 4 vCPUs (AMD EPYC).", "Together these used 2.4 vCPU-hours."]}}